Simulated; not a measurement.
{"formula": "Cd2P3Cl", "space_group": "C2/c", "property": "band gap", "method": {"name": "HSE06, without phonons or spin–orbit coupling, but for the values that name the coupling", "program": "dft", "known_error": "In our tests on 150 semiconductors to which it gave 1 to 4 eV, HSE06 missed the measured gap by 0.3 eV on average, and was up to about 1 eV too narrow in ionic ones."}, "notes": ["HSE06's band edges were sought on its k-mesh, at points where the ground state's bands lie at or near their edges, and where its own levels pointed to a narrower gap. So a place that symmetry doesn't fix is usually taken from those bands, and is only rough.", "Coordinates of k are in the reciprocal axes of the conventional cell."], "values": {"band_gap_eV": 1.9, "gap_type": "indirect", "valence_top_at": "near k = (0.73, 0, −0.23)", "conduction_bottom_at": "near k = (0, 0.56, 0)", "least_direct_gap_eV": 2.36, "least_direct_gap_at": "zone-boundary point k = (0, 1, 0)", "band_gap_with_spin_orbit_eV": 1.9}, "measured": ["Measured: band gap 1.87 eV (powder)."], "structure": {"cell": {"a": 8.027, "b": 9.055, "c": 7.6, "beta": 100.58}, "sites": [["Cd", "8f", 0.2433, 0.1514, 0.2868], ["P", "4e", 0, 0.8038, 0.25], ["P", "8f", 0.1159, 0.0463, 0.9653], ["Cl", "4e", 0, 0.3636, 0.25]], "relaxed_in": "r²SCAN", "starting_structure": "a calculated one from the Materials Project"}, "ground_state": {"method": "r²SCAN", "program": "dft", "energy_above_hull_meV_per_atom": 2, "band_gap_eV": 1.48, "magnetic_order": "none"}, "notes_on_the_results": {"notes": ["Spin–orbit coupling doesn't change the gap in r²SCAN on this structure, and so is taken not to change HSE06's."]}, "run_times": {"this_property": ["HSE06 single point with band energies (12 atoms, 63 k-points, bands at 5 k-points): 34 s on 16 vCPUs (AMD EPYC).", "r²SCAN+SOC single point with band energies (12 atoms, 36 k-points, with a search for the band edges over many further k-points): 11 s on 16 vCPUs (AMD EPYC).", "Together these used 12 vCPU-minutes.", "Of these, the runs added for a study of the band edges with spin–orbit coupling (methods run: r²SCAN+SOC) used 2.9 vCPU-minutes.", "A calculation may also rest on runs that weren't added for it."]}}